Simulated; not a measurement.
{"formula": "Bi2ScO4Cl", "space_group": "P4/mmm", "property": "electric field gradients and quadrupole couplings", "method": {"name": "r²SCAN", "program": "dft", "known_error": "In our tests on 74 crystals, 83 quadrupole couplings of various elements lay typically 10% from the measured ones, and within 25% four times in five, though small ones can be far off."}, "notes": ["The gradients are for atoms at rest. Vzz is the tensor's principal value of largest size. A coupling is the size of eQVzz/h, for the isotope's tabulated quadrupole moment Q (Stone, IAEA, INDC(NDS)-0833, 2021, and for Bi arXiv:2503.19488). The gradients are calculated with harder PAW data than usual, which can change the gradients at elements other than Bi by about a tenth.", "Spin–orbit coupling is left out, which can move the gradients at and beside Bi. In our tests it moved some heavy elements' by next to nothing, and Bi's in Bi₂Se₃ by over half.", "The remaining notes are on the crystal's structure and ground state.", "With spin–orbit coupling a gap in r²SCAN is usually too narrow, so it needn't be nearer the real one than the gap without."], "caution": "Some of these results are doubtful; see the notes after them.", "structure": {"cell": {"a": 3.765, "c": 8.899}, "sites": [["Bi", "2g", 0, 0, 0.2722], ["Sc", "1c", 0.5, 0.5, 0], ["O", "4i", 0, 0.5, 0.1434], ["Cl", "1d", 0.5, 0.5, 0.5]], "relaxed_in": "r²SCAN", "starting_structure": "a calculated one, made by putting other elements into a structure from the Materials Project or the Crystallography Open Database and relaxing it with the learned potential PET-OMat"}, "values": {"sites": {"Bi": {"Vzz_1e21_V_per_m2": -30.3, "asymmetry": 0.0, "Vzz_axis": "along c", "isotope": "209Bi", "quadrupole_coupling_size_MHz": 310, "highest_NQR_line_MHz": 51.6}, "Sc": {"Vzz_1e21_V_per_m2": 0.072, "asymmetry": 0.0, "isotope": "45Sc", "quadrupole_coupling_size_MHz": 0.385, "highest_NQR_line_MHz": 0.082}, "O": {"Vzz_1e21_V_per_m2": -4.56, "asymmetry": 0.99, "isotope": "17O", "quadrupole_coupling_size_MHz": 2.82, "highest_NQR_line_MHz": 0.748}, "Cl": {"Vzz_1e21_V_per_m2": 2.01, "asymmetry": 0.0, "isotope": "35Cl", "quadrupole_coupling_size_MHz": 3.97, "highest_NQR_line_MHz": 1.98}}}, "ground_state": {"method": "r²SCAN", "program": "dft", "energy_above_hull_meV_per_atom": 19, "magnetic_order": "none"}, "notes_on_the_results": {"notes": ["By Löwdin's projections, Bi's p orbital along the axis of Vzz holds 0.69 electrons, and the two across it 0.54 each on average. These counts move charge from anions to cations, so they compare only between sites with like neighbours, and to about 0.03 electron. In our tests an imbalance of under 0.2 electron followed the gradient poorly.", "Where the asymmetry is near 1, Vzz's sign and axis say little.", "The remaining notes are on the crystal's structure and ground state.", "Without spin–orbit coupling, a wide gap in r²SCAN of an oxide of Bi is typically within about 10% of the measured edge of absorption."]}, "run_times": {"this_property": ["r²SCAN single point with electric field gradients (8 atoms, 294 k-points, 800 eV cutoff): 6 s on 4 vCPUs (AMD EPYC).", "r²SCAN single point (8 atoms, 294 k-points): 4 s on 4 vCPUs (AMD EPYC).", "Together these used 40 vCPU-seconds."]}}